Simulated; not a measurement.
{"formula": "Zr3Ni8Al", "space_group": "R3m", "property": "relaxed structure and formation energy", "method": {"name": "r²SCAN", "program": "dft", "known_error": "On magnetic metals in our tests, it missed measured formation enthalpies by 0.08 eV per atom and volumes by 2% on average. Its competing phases and elements may have used any of our builds. Put on one zero, their energies agreed within 0.13 meV per atom in nine of ten, but about one magnetic run in fifty ended in another state."}, "notes": ["A learned potential took the relaxation's first steps, and DFT finished it. No distortion of lower symmetry was looked for, except any that an order of spins or orbitals brings, so the crystal may be unstable against one.", "The hull is built from a list of measured and predicted phases of these elements, in the same method. Most of those were relaxed by a learned potential and then loosely by DFT, which in a few left the potential's cell as it was.", "In our tests the cohesive energies of 22 transition metals missed by 0.4 eV per atom on average, and a compound carries its elements' errors in proportion.", "The states at the Fermi level are averaged over about 0.1 eV.", "A label such as Zr1 counts that element's sites, in the structure's order.", "The formation energy is relative to ω-Zr (lower in r²SCAN than its usual form), ferromagnetic fcc Ni and fcc Al."], "caution": "Some of these results are doubtful; see the notes after them.", "values": {"formation_energy_eV_per_atom": -0.45, "energy_above_hull_meV_per_atom": 57, "cohesive_energy_eV_per_atom": 5.27, "band_gap_eV": 0.0, "states_at_fermi_level_per_eV_per_atom": 0.7, "unenhanced_sommerfeld_coefficient_mJ_per_K2_per_mol_of_atoms": 1.65, "density_g_per_cm3": 8.02, "volume_Å3_per_atom": 13.28, "magnetic_order": "ferromagnetic", "kind_of_order_is_decided_in_this_method": false, "net_moment_μB_per_formula_unit": 0.53, "dimensions_of_bonding": 3, "is_polar": true, "nearest_neighbours_Å": {"Ni–Ni": 2.39, "Ni–Al": 2.68, "Zr–Ni": 2.72}, "neighbours": {"Zr1": "12 Ni (3 at 2.72, 3 at 2.81 and 6 at 2.90 Å), 3 Al at 2.87 Å and 1 Zr at 3.01 Å", "Zr2": "12 Ni (6 at 2.79, 3 at 2.85 and 3 at 2.90 Å) and 4 Zr (1 at 3.01 and 3 at 3.06 Å)", "Zr3": "12 Ni (6 at 2.74, 3 at 2.87 and 3 at 3.01 Å), 1 Al at 2.94 Å and 3 Zr at 3.06 Å", "Ni1": "6 Ni (3 at 2.39 and 3 at 2.43 Å), 3 Al at 2.80 Å and 3 Zr at 2.81 Å [icosahedron]", "Ni2": "6 Ni (3 at 2.42 and 3 at 2.43 Å) and 6 Zr (3 at 2.85 and 3 at 2.87 Å) [icosahedron]", "Ni3": "6 Ni (2 at 2.41, 3 at 2.42 and 1 at 2.43 Å), 1 Al at 2.68 Å and 5 Zr (2 at 2.79, 2 at 2.90 and 1 at 3.01 Å) [icosahedron]", "Ni4": "6 Ni (3 at 2.39, 1 at 2.43 and 2 at 2.44 Å), 4 Zr (1 at 2.72, 2 at 2.74 and 1 at 2.90 Å) and 2 Al at 2.92 Å [icosahedron]", "Al": "12 Ni (3 at 2.68, 3 at 2.80 and 6 at 2.92 Å) and 4 Zr (3 at 2.87 and 1 at 2.94 Å)"}, "lowest_mixture_of_other_formulas": [{"formula": "ZrNi3", "space_group": "P6_3/mmc", "share_of_atoms": 0.667, "formation_energy_eV_per_atom": -0.441, "structure_is_from": "the Materials Project"}, {"formula": "Ni2ZrAl", "space_group": "P6_3/mmc", "share_of_atoms": 0.333, "formation_energy_eV_per_atom": -0.639, "structure_is_from": "OQMD"}], "energy_above_that_mixture_meV_per_atom": 57}, "structure": {"cell": {"a": 4.828, "c": 23.688}, "sites": [["Zr", "3a", 0, 0, 0], ["Zr", "3a", 0, 0, 0.127], ["Zr", "3a", 0, 0, 0.5138], ["Ni", "3a", 0, 0, 0.3173], ["Ni", "3a", 0, 0, 0.8179], ["Ni", "9b", 0.1664, 0.8336, 0.4012], ["Ni", "9b", 0.1683, 0.8317, 0.9016], ["Al", "3a", 0, 0, 0.6377]], "relaxed_in": "r²SCAN", "before_relaxation": {"source": "a calculated one from the Alexandria database", "space_group": "R3m", "cell": {"a": 4.873, "c": 23.933}, "sites": [["Zr", "3a", 0, 0, 0], ["Zr", "3a", 0, 0, 0.1269], ["Zr", "3a", 0, 0, 0.5136], ["Ni", "3a", 0, 0, 0.3172], ["Ni", "3a", 0, 0, 0.8177], ["Ni", "9b", 0.1663, 0.8337, 0.4011], ["Ni", "9b", 0.1681, 0.8319, 0.9013], ["Al", "3a", 0, 0, 0.6374]]}}, "notes_on_the_results": {"notes": ["Learned potentials relaxed some other structures of this formula and put them higher, and DFT didn't calculate them, so one may still be lower. The nearest is in space group P3m1, and is estimated to lie about 15 meV per atom higher.", "The relaxed crystal is itself among the listed phases, one built by analogy with a form of Zr₃Fe₈Al.", "The magnetic order is undecided, since the lowest states are too close to rank with confidence. DFT often gives a metal weak moments that the real one lacks, so this one's may not be real."]}, "run_times": {"relaxation_and_ground_state": ["The learned potential PET-OMat, first guess at the structure, which DFT may not use (12 atoms): 11 s on 4 vCPUs (AMD EPYC).", "r²SCAN single point, 10 runs (12 atoms): from 22 s (242 k-points, light settings) to 59 s (242 k-points, spin-polarised, light settings) on 4 vCPUs (Intel Xeon), summing to 6.3 min.", "r²SCAN single point, 3 runs (12 atoms, spin-polarised): from 11 s to 36 s (both of those: 242 k-points, light settings) on 16 vCPUs, summing to 59 s.", "r²SCAN relaxation (12 atoms, 256 k-points, spin-polarised, 5 steps): 31 s on 16 vCPUs (Intel Xeon).", "r²SCAN single point with band energies (12 atoms, 500 k-points, bands at 154 k-points, spin-polarised): 58 s on 16 vCPUs (Intel Xeon).", "Together these used 65 vCPU-minutes."]}}